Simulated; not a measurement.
{"formula": "C8H16N2O2", "space_group": "P2_1/c", "property": "relaxed structure and formation energy", "method": {"name": "r²SCAN+rVV10", "program": "dft", "known_error": "On molecular and organic crystals with hydrogen in our tests, none with a Hubbard U, it put 14 formation energies 0.1 eV per atom below their measured enthalpies, and made volumes 5% too small, on average. Its competing phases and elements may have used any of our builds. Put on one zero, their energies agreed within 0.13 meV per atom in nine of ten, but about one magnetic run in fifty ended in another state."}, "notes": ["The hull is built from a list of measured and predicted phases of these elements, in the same method. Most of those were relaxed by a learned potential and then loosely by DFT, which in a few left the potential's cell as it was.", "The formation energy leaves out zero-point energy, which matters with so much hydrogen, and in our tests those of compounds rich in N–H bonds lay 0.06 to 0.19 eV per atom below their measured enthalpies.", "The cohesive energy is relative to free atoms, and not to free molecules.", "An organic compound can lie far above the hull and still keep, since its bonds change only over high barriers.", "The groups are judged by their atoms' distances, and leave out bonds to metals.", "A label such as C1 counts that element's sites, in the structure's order.", "The formation energy is relative to graphite, H₂ molecules, O₂ molecules and N₂ molecules.", "Our list of phases has no other structure of this formula, so none was compared.", "In a crystal of molecules, the gap in r²SCAN+rVV10 was typically 35 to 45% narrower than by G₀W₀ in our tests."], "values": {"formation_energy_eV_per_atom": -0.29, "energy_above_hull_meV_per_atom": 116, "cohesive_energy_eV_per_atom": 4.37, "band_gap_eV": 4.51, "gap_is_direct": true, "least_direct_gap_eV": 4.51, "density_g_per_cm3": 1.21, "volume_Å3_per_atom": 8.46, "magnetic_order": "none", "covalent_groups_of_non_metals_per_formula_unit": {"C8H16N2O2": 1}, "dimensions_of_bonding": 0, "is_polar": false, "nearest_neighbours_Å": {"H–N": 1.02, "C–H": 1.09, "C–O": 1.24}, "neighbours": {"C1": "1 O at 1.24 Å, 1 N at 1.34 Å (O–C–N 121°) and 1 C at 1.51 Å", "C2 and C4": "3 H at 1.09 Å and 1 C at 1.53 Å", "C3": "1 H at 1.09 Å and 3 C (1 at 1.51 and 2 at 1.53 Å)", "H1, H2, H3, H4, H6, H7 and H8": "1 C at 1.09 Å", "H5": "1 N at 1.02 Å, facing 1 O at 1.81 Å (N–H···O 159°)", "O": "1 C at 1.24 Å", "N": "1 H at 1.02 Å, 1 C at 1.34 Å and 1 N at 1.38 Å (C–N–N 119°)"}, "lowest_mixture_of_other_formulas": [{"formula": "NH3·H2O", "space_group": "Pbca", "share_of_atoms": 0.5, "formation_energy_eV_per_atom": -0.675}, {"formula": "CH4", "space_group": "I-43m", "share_of_atoms": 0.268, "formation_energy_eV_per_atom": -0.258, "structure_is_from": "the Materials Project"}, {"formula": "C", "share_of_atoms": 0.232}], "energy_above_that_mixture_meV_per_atom": 116}, "structure": {"cell": {"a": 4.709, "b": 10.693, "c": 10.329, "beta": 114.34}, "sites": [["C", "4e", 0.0218, 0.1171, 0.3816], ["C", "4e", 0.0863, 0.6664, 0.7168], ["C", "4e", 0.2083, 0.6998, 0.2318], ["C", "4e", 0.2581, 0.6452, 0.3768], ["H", "4e", 0.0471, 0.6263, 0.6137], ["H", "4e", 0.1339, 0.1635, 0.7714], ["H", "4e", 0.0348, 0.639, 0.3855], ["H", "4e", 0.2545, 0.6079, 0.7995], ["H", "4e", 0.3206, 0.5474, 0.058], ["H", "4e", 0.3589, 0.5516, 0.391], ["H", "4e", 0.4289, 0.6982, 0.2203], ["H", "4e", 0.4135, 0.7056, 0.4617], ["O", "4e", 0.3028, 0.115, 0.4068], ["N", "4e", 0.0973, 0.5408, 0.0504]], "relaxed_in": "r²SCAN+rVV10", "before_relaxation": {"source": "a measured one from the Crystallography Open Database", "space_group": "P2_1/c", "cell": {"a": 4.776, "b": 10.909, "c": 10.933, "beta": 114.87}, "sites": [["C", "4e", 0.0057, 0.1075, 0.3781], ["C", "4e", 0.1109, 0.6823, 0.7105], ["C", "4e", 0.2258, 0.6882, 0.2273], ["C", "4e", 0.2814, 0.6435, 0.3635], ["H", "4e", 0.0632, 0.6551, 0.6204], ["H", "4e", 0.0715, 0.1783, 0.7733], ["H", "4e", 0.0893, 0.6404, 0.3719], ["H", "4e", 0.2674, 0.6304, 0.7736], ["H", "4e", 0.2902, 0.5428, 0.0632], ["H", "4e", 0.3702, 0.563, 0.3767], ["H", "4e", 0.4202, 0.6858, 0.2173], ["H", "4e", 0.4205, 0.6982, 0.4301], ["O", "4e", 0.2801, 0.1026, 0.3985], ["N", "4e", 0.0992, 0.5388, 0.0491]]}}, "measured": ["Measured at 298 K: a = 4.776 Å, b = 10.909 Å, c = 10.933 Å and β = 114.87° (Acta Crystallographica E, 2007; COD 2215438). The relaxed volume is 8.3% smaller. In the measured cell, the relaxed fractional coordinates put every atom but H within 0.24 Å of its measured place, and every H within 0.40 Å. A measured place of H is often rough, above all where it was found with X-rays, which hardly see H and put it too near the atom that it is bonded to."], "notes_on_the_results": {"notes": ["DFT reaches this structure both by itself and after a learned potential has taken the relaxation's first steps. No distortion of lower symmetry was looked for, except any that an order of spins or orbitals brings, so the crystal may be unstable against one.", "Its volume ends 8% smaller than in the measured structure from which it began. The calculation leaves out thermal and zero-point expansion.", "The strongest bonds, judged by their lengths, form separate C₈H₁₆O₂N₂ groups, and the shortest contact between those is H–O at 1.81 Å. Between atoms other than H it is O–N at 2.79 Å.", "No moments survive from a start with parallel spins.", "The band gap is direct, at Γ. The valence bands are as high at the zone-boundary point k = (0, 0, 0.5), to within 0.01 eV. Here k is in the reciprocal axes of the conventional cell."]}, "run_times": {"relaxation_and_ground_state": ["The learned potential PET-MAD, first guess at the structure, which DFT may not use (56 atoms): 34 s on 4 vCPUs (AMD EPYC).", "r²SCAN+rVV10 single point, 2 runs (56 atoms, 20 k-points, spin-polarised): 9 to 11 s each on 16 vCPUs (AMD EPYC).", "r²SCAN+rVV10 relaxation, 3 runs (56 atoms): from 17 s (12 k-points, 11 steps) to 24 s (20 k-points, 13 steps) on 16 vCPUs (AMD EPYC), summing to 59 s.", "r²SCAN+rVV10 single point with band energies, 2 runs (56 atoms, 24 k-points): 11 s (bands at 21 k-points) and 19 s (bands at 80 k-points) on 16 vCPUs (AMD EPYC).", "Together these used 31 vCPU-minutes."]}}